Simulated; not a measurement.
{"formula": "Fr2TlInF6", "space_group": "Fm-3m", "property": "vacancy", "of": {"defect": "Fr vacancy", "charge": 0}, "method": {"name": "r²SCAN supercell, relaxed in a fixed cell", "program": "dft", "known_error": "In 25 pure metals the vacancy's energy was 0.3 eV from the measured one on average and up to 1.1 eV off, and five vacancies other than O's in compounds with a gap were 0.2 to 1.1 eV too low; no alloy or metallic compound was checked, and of magnetic compounds only two oxides, whose O vacancies were 0.3 and 0.9 eV too high."}, "notes": ["Only the neutral defect was calculated, though in a crystal with a gap a charged one may cost less.", "The values leave out spin–orbit coupling.", "The remaining notes are on the crystal's structure and ground state.", "Nearly all the compounds of Fr from which the hull is built are copies of like elements' compounds, so a missing competing phase is likelier than usual.", "Without spin–orbit coupling, the gap in r²SCAN of a halide of Tl or Pb is typically about 10% too narrow.", "With spin–orbit coupling a gap in r²SCAN is usually too narrow, so it needn't be nearer the real one than the gap without."], "values": {"formation_energy_with_its_atom_put_in_its_element_eV": null, "element_as": null, "change_of_net_moment_muB": null}, "structure": {"cell": {"a": 9.521}, "sites": [["Fr", "8c", 0.25, 0.25, 0.25], ["Tl", "4a", 0, 0, 0], ["In", "4b", 0.5, 0.5, 0.5], ["F", "24e", 0.2811, 0, 0]], "relaxed_in": "r²SCAN", "starting_structure": "a guess, made by putting other elements into another crystal's structure, with its cell estimated from like compounds, by learned potentials and a fit to DFT's volumes"}, "ground_state": {"method": "r²SCAN", "program": "dft", "energy_above_hull_meV_per_atom": 0, "magnetic_order": "none"}, "notes_on_the_results": {"notes": ["Its energy isn't settled. One Tl lies 7.9 Å away, about as far as the supercell reaches, yet its bond to one F, which is 5.6 Å from the defect, goes from 2.67 to 2.41 Å. So the distortion may be that of the defect and its copies together, and a lone one's may differ. In a supercell of 60 atoms that repeats every 11.7 Å, the calculation gave 4.99 eV for the vacancy, against bcc Fr (space group Im-3m; a calculated form, as the solid has never been made). The cell's net moment changed by 1.00 μB. A lone vacancy's energy in this crystal may be very different, so nothing here counts as a value. A learned potential (PET-OMat) didn't learn Fr, so DFT started from the undistorted crystal. There was no general search for other minima, and one may be lower. Three further starting structures for DFT had a new bond between two of the vacancy's anions, or one anion moved into the empty site. One of the first kind gave the lowest form, though those anions moved apart again."]}, "run_times": {"this_property": ["Choice of a supercell: 2 s on 16 vCPUs (AMD EPYC).", "r²SCAN relaxation in a fixed cell, 9 runs (5 k-points): from 2.3 min (60 atoms, 4 steps) to 23 min (59 atoms, 16 steps) on 16 vCPUs (Intel Xeon), summing to 89 min.", "r²SCAN single point, 10 runs: from 89 s (59 atoms, 5 k-points, spin-polarised) to 8.4 min (59 atoms, 18 k-points, spin-polarised) on 16 vCPUs (Intel Xeon), summing to 28 min.", "r²SCAN single point, 2 runs (10 atoms): 8 s (30 k-points) and 14 s (108 k-points) on 4 vCPUs (Intel Xeon).", "Together these used 31 vCPU-hours.", "Its runs, timed or not, include those on the perfect crystal, but not any shared ones behind its element's energy."]}}